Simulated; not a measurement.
{"formula": "Yb2O2(CO3)", "space_group": "Cmcm", "property": "magnetic ordering temperature, exchange couplings and magnons", "method": {"name": "r²SCAN fit to collinear orders' energies, with a classical Monte Carlo", "program": "The DFT code and UppASD 6.0.2", "known_error": "Our tests had too few crystals with such spins to give its error."}, "notes": ["These values belong to the calculated collinear order, which may well not be the real one, and another order would have others.", "The couplings are from the energies of collinear orders, with the relaxed crystal held. 13 runs were made, in cells of up to 32 atoms. The k-meshes have 48 to 128 points.", "The Curie–Weiss temperature is much rougher than an ordering temperature, and can have the wrong sign where couplings compete.", "With the same couplings, quantum spins S would have mean-field and Curie–Weiss temperatures (S + 1)/S times as large as these classical ones.", "The remaining notes are on the crystal's structure and ground state.", "r²SCAN binds trivalent Yb too weakly, by about 0.6 eV for each Yb atom beyond its usual error, and divalent YbCl₂ by 0.4, in our tests against measurement. It also puts Yb's filled 4f levels too high, which narrows the gap of a compound of divalent Yb or closes it.", "Beside the open 4f shell of trivalent Ce, Eu or Yb, the gap in r²SCAN usually opens at the 4f levels, and was 4 to 8 times too narrow in our tests on five oxides.", "r²SCAN can choose the wrong magnetic order, or give one to a crystal that really has none."], "caution": "Some of these results are doubtful; see the notes after them.", "structure": {"cell": {"a": 3.725, "b": 6.731, "c": 14.812}, "sites": [["Yb", "8f", 0, 0.1666, 0.0928], ["C", "4c", 0, 0.4251, 0.25], ["O", "4c", 0, 0.2367, 0.25], ["O", "8f", 0, 0.1635, 0.5572], ["O", "8f", 0, 0.4864, 0.673]], "relaxed_in": "r²SCAN", "starting_structure": "a guess, made by putting other elements into another crystal's structure, and relaxing or resizing it with learned potentials"}, "values": {"neel_temperature_K": null}, "ground_state": {"method": "r²SCAN", "program": "dft", "energy_above_hull_meV_per_atom": 0, "magnetic_order": "antiferromagnetic"}, "notes_on_the_results": {"notes": ["Because of the f moments of Yb, none of the figures below is given as a value.", "They are fitted to E = −Σ J e·e over pairs of unit vectors, so a positive J favours parallel spins. There are 7 couplings, out to 6.0 Å, which take in those of longer bonds. The fit has no separate term for one bond within that reach, at 5.26 Å, so its coupling is either missing or taken in by others. The model lacks a coupling between spins two steps apart along a row of neighbours, at 7.5 Å, which no order in a merely doubled cell can show. The fit misses the energies by 0.01 meV per spin, where those energies span 3.9 meV per spin. The spins are Yb 1.0 μB, by the orders' net moments. Spin–orbit coupling is left out, and the functional describes the f moments of Yb badly, so what follows may be far from the truth.", "The chief couplings in meV, each with the first atom's number of such neighbours and how their spins lie: Yb–Yb +0.86 (2 at 3.50 Å, parallel), +0.59 (1 at 3.55 Å, parallel), +0.04 (2 at 3.73 Å, parallel), −0.10 (4 at 3.85 Å, parallel), −1.59 (1 at 4.66 Å, opposed), −0.05 (2 at 5.14 Å, parallel), −0.04 (2 at 5.96 Å, opposed).", "All of one atom's couplings add up to: Yb +3.55 meV. In such a sum each counts as positive where it favours this order. In the model, parallel spins lie 1.7 meV per spin above this order, with the structure held.", "Cooled in UppASD, the model ends in a spiral or canted state, under 0.01 meV per spin below this order. That gain is 0.2% of the cooled state's energy. In that state the Yb–Yb pairs at 3.55 Å that are parallel in this order have a mean cosine of +0.67, and the Yb–Yb pairs at 3.85 Å that are parallel in this order have a mean cosine of +0.50. The gain is under twice what the fit misses its own energies by, so it doesn't show which state is really lower.", "In a classical Monte Carlo (UppASD) the cooled state orders at 5.6 K, against 14 K in mean field. That state isn't the collinear order that was calculated. In one direction the order has next to no stiffness, so the Monte Carlo's figure depends much on the shape of the sample that was simulated, and isn't given as a value. The Curie–Weiss temperature is +0.80 K for these classical spins."]}, "run_times": {"this_property": ["r²SCAN single point, 10 runs (spin-polarised): from 21 s to 51 s (both of those: 32 atoms, 48 k-points) on 16 vCPUs (Intel Xeon), summing to 4.5 min.", "r²SCAN single point, 3 runs (16 atoms, 128 k-points, spin-polarised): 41 to 61 s each on 4 vCPUs (Intel Xeon), summing to 2.6 min.", "UppASD, classical Heisenberg Monte Carlo temperature scan with the model's ground state (4 spins and 28 couplings per cell, supercells of some thousands of spins): 30 s on 16 vCPUs (Intel Xeon).", "Together these used 91 vCPU-minutes."]}}